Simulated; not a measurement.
{"formula": "Ba3SrSi8O8N8", "space_group": "P1", "property": "a calculation that gave no result", "of": {"calculation": "a switching path"}, "method": {"name": "a switching path, for the crystal as relaxed in r²SCAN", "program": "The DFT code for the ground state"}, "notes": ["The remaining notes are on the crystal's structure and ground state.", "The gap in r²SCAN is typically 20 to 30% too narrow, by our tests."], "structure": {"cell": {"a": 4.805, "b": 5.502, "c": 14.326, "alpha": 88.92, "beta": 89.24, "gamma": 90.03}, "sites": [["Ba", "1a", 0, 0, 0], ["Ba", "1a", 0.0043, 0.5052, 0.4449], ["Ba", "1a", 0.5022, 0.9864, 0.4973], ["Sr", "1a", 0.4815, 0.4734, 0.9388], ["Si", "1a", 0.4417, 0.9837, 0.7758], ["Si", "1a", 0.4461, 0.4908, 0.672], ["Si", "1a", 0.4679, 0.2013, 0.1717], ["Si", "1a", 0.4668, 0.6947, 0.2652], ["Si", "1a", 0.9642, 0.9992, 0.2714], ["Si", "1a", 0.9709, 0.5023, 0.1678], ["Si", "1a", 0.9436, 0.2961, 0.7708], ["Si", "1a", 0.9473, 0.7995, 0.6767], ["O", "1a", 0.0059, 0.0434, 0.3813], ["O", "1a", -0.0123, 0.3685, 0.878], ["O", "1a", 0, 0.8746, 0.5687], ["O", "1a", 0.0348, 0.5503, 0.0585], ["O", "1a", 0.508, 0.1465, 0.0623], ["O", "1a", 0.508, 0.6224, 0.3739], ["O", "1a", 0.4889, 0.913, 0.8842], ["O", "1a", 0.5048, 0.4409, 0.563], ["N", "1a", 0.1136, 0.7202, 0.2409], ["N", "1a", 0.0909, 0.0127, 0.7499], ["N", "1a", 0.1162, 0.2221, 0.1998], ["N", "1a", 0.0933, 0.5143, 0.6971], ["N", "1a", 0.5877, 0.2713, 0.7485], ["N", "1a", 0.5914, 0.7731, 0.7002], ["N", "1a", 0.6164, 0.9776, 0.242], ["N", "1a", 0.619, 0.4806, 0.1941]], "relaxed_in": "r²SCAN", "starting_structure": "a calculated one from the Materials Project"}, "ground_state": {"method": "r²SCAN", "program": "dft", "energy_above_hull_meV_per_atom": 3, "magnetic_order": "none"}, "notes_on_the_results": {"notes": ["The polarisation would be the change from a reference, a non-polar structure halfway to the reversed crystal, and each near one that DFT was given couldn't be relaxed, or changed too far as it relaxed. The search went on to far references, which take a large shear, or a shift of over 1.2 Å for some atom or 0.56 Å as a root mean square. Their paths' values are printed only for comparison, since a real crystal may well not switch by so long a route. A far one, in space group P-1, lies 79.5 meV per atom above the crystal. Its unrelaxed path's barrier is 500 meV per atom, and it carries 64.8 μC/cm². A far one, in space group P-1, lies 3.0 meV per atom above the crystal. Its unrelaxed path's barrier is 624 meV per atom, and it carries 84.5 μC/cm². Of three far references that were found, DFT was given only the two that a learned potential, PET-OMat, chose after relaxing each itself. No value here is the potential's."]}, "run_times": {"this_calculation": ["r²SCAN relaxation, 4 runs (28 atoms): from 11 s (32 k-points, 2 steps) to 38 s (24 k-points, 13 steps) on 16 vCPUs (Intel Xeon), summing to 1.8 min.", "r²SCAN single point, 3 runs (28 atoms): from 11 s (100 k-points) to 36 s (112 k-points) on 16 vCPUs, summing to 73 s.", "The learned potential PET-OMat, screening of polarisation-switching paths (28 atoms, 3 paths): 29 s on 4 vCPUs (AMD EPYC).", "r²SCAN single point with band energies, 4 runs (28 atoms, 32 k-points): from 7 s (bands at 7 k-points) to 27 s (bands at 133 k-points) on 16 vCPUs (Intel Xeon), summing to 71 s.", "r²SCAN single point with Berry-phase polarisation, 21 runs (28 atoms, 50 k-points): 8 to 29 s each on 16 vCPUs, summing to 5.9 min.", "Together these used 2.7 vCPU-hours."]}}